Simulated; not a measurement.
{"formula": "Sr3Sc2O6", "space_group": "I4/mmm", "property": "vacancy", "of": {"defect": "Sr vacancy", "site": ["Sr", "4e", 0, 0, 0.1811], "charge": 0}, "method": {"name": "r²SCAN supercell, relaxed in a fixed cell", "program": "dft", "known_error": "In 25 pure metals the vacancy's energy was 0.3 eV from the measured one on average and up to 1.1 eV off, and five vacancies other than O's in compounds with a gap were 0.2 to 1.1 eV too low; no alloy or metallic compound was checked, and of magnetic compounds only two oxides, whose O vacancies were 0.3 and 0.9 eV too high."}, "notes": ["It is in a supercell of 99 atoms that repeats every 12.2 Å.", "In the compound the chemical potential of Sr is at most its element's, and wherever it is lower, the vacancy costs less by as much.", "Only the neutral defect was calculated, though in a crystal with a gap a charged one may cost less.", "An element's sites are numbered in the order in which the structure lists them.", "The remaining notes are on the crystal's structure and ground state.", "The gap in r²SCAN is typically 20 to 30% too narrow, by our tests."], "caution": "Some of these results are doubtful; see the notes after them.", "structure": {"cell": {"a": 4.056, "c": 20.066}, "sites": [["Sr", "2a", 0, 0, 0], ["Sr", "4e", 0, 0, 0.1811], ["Sc", "4e", 0, 0, 0.3986], ["O", "4e", 0, 0, 0.3013], ["O", "8g", 0, 0.5, 0.0826]], "relaxed_in": "r²SCAN", "starting_structure": "a calculated one, made by putting other elements into a structure from the Materials Project or the Crystallography Open Database and relaxing it with the learned potential PET-OMat"}, "values": {"formation_energy_with_its_atom_put_in_its_element_eV": 7.45, "the_same_with_no_atom_moved_eV": 9.54, "element_as": "fcc Sr (space group Fm-3m, ferromagnetic in r²SCAN, unlike the real metal; the moments lower that metal by about 8 meV per Sr atom)", "change_of_net_moment_muB": null}, "ground_state": {"method": "r²SCAN", "program": "dft", "energy_above_hull_meV_per_atom": 35, "magnetic_order": "none"}, "notes_on_the_results": {"notes": ["Of the sites that DFT relaxed, the cheapest is Sr2.", "Relaxing moves the nearest atoms: 9 O by 0.07 to 0.34 Å outwards.", "It has no moment. A state with 1.1 μB lies 0.02 eV lower in this cell. It was set aside, since it lies higher once each has its estimated correction for band filling. That estimate is rough for such a vacancy, so its moment is unsure. The crystal's gap in r²SCAN is 3.03 eV, and the vacancy leaves 2.0 holes in the valence band or near it. Electrons or holes crowd the band of so small a cell, and an estimate of that, 0.47 eV, has been taken off the energy. Even so, the vacancy's energy can lie 0.5 eV from a lone one's.", "Many real oxides, nitrides and halides trap a hole on one or two anions beside a cation's vacancy, and a functional without exact exchange tends to spread it. So such a vacancy's empty levels may lie much deeper in the gap, and nothing here shows that it is a shallow acceptor.", "A learned potential (PET-OMat) gave DFT its first guesses, and found no other low minimum by pushing the atoms around this vacancy. From the undistorted crystal, DFT reached the same energy. Five further starting structures for DFT had a new bond between two of the vacancy's anions. Those gave no clearly lower form. Also relaxed: Sr1 from its first guess, 0.95 eV higher (its largest move is O's 0.26 Å); Sr2 from a starting structure with bonded anions, 1.45 eV higher (its largest move is O's 1.22 Å and its shortest new contact is O–O at 1.49 Å); Sr2 from a starting structure with bonded anions, 1.47 eV higher (its largest move is O's 0.73 Å and its shortest new contact is O–O at 1.53 Å); Sr2 from a starting structure with bonded anions, 1.98 eV higher; Sr1 from a starting structure with bonded anions, 2.05 eV higher."]}, "run_times": {"this_property": ["The learned potential PET-OMat, relaxations of a supercell with a vacancy (98 atoms, 2 defect positions): 84 s on 16 vCPUs (AMD EPYC).", "r²SCAN relaxation in a fixed cell, 11 runs (9 k-points): from 25 s (98 atoms, 6 steps) to 80 s (98 atoms, 9 steps) on 16 vCPUs, summing to 10 min.", "r²SCAN single point, 20 runs: from 14 s (98 atoms, 9 k-points) to 82 s (98 atoms, 9 k-points, spin-polarised) on 16 vCPUs (AMD EPYC), summing to 16 min.", "r²SCAN single point, 2 runs (11 atoms): 6 s (81 k-points) and 6 s (144 k-points) on 4 vCPUs (AMD EPYC).", "Together these used 7.5 vCPU-hours.", "Its runs, timed or not, include those on the perfect crystal, but not any shared ones behind its element's energy."]}}